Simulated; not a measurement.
{"formula": "Y5Pd4Si6", "space_group": "Immm", "property": "surface energy and work function", "of": {"face": "(0 1 1)", "terminations": ["Pd, with Si at 0.55 Å beneath it as cut", "YSi, with Y at 0.35 Å beneath it as cut"]}, "method": {"name": "r²SCAN on a slab", "program": "dft", "known_error": "In our r²SCAN tests, work functions were 0.2 eV too low on average and up to 0.7 (37 faces of 16 crystals), and five elements' mean surface energies within 21% of measurement; compounds' are untested."}, "notes": ["The surface stress is rough: in our test on one face of a metal, it went from 0.8 to 1.9 N/m with the mesh and the thickness.", "The cut breaks 16.9 Y–Pd (2.98 to 3.47 Å), 14.1 Y–Si (2.87 to 3.23 Å), 5.6 Y–Y (3.74 Å), 2.8 Pd–Si (2.54 Å) and 2.8 Si–Si (2.42 Å) bonds per nm², for the two new faces together.", "The slab's two sides differ, so its energy and stress are their means, and any pair of numbers is in the order of the terminations.", "The slab is bare and stoichiometric. A learned potential (PET-OMat) chose its cut and starting positions, from which r²SCAN relaxed it, with its middle held. A reconstruction may have been missed, and no other thickness was tried."], "structure": {"cell": {"a": 4.176, "b": 9.643, "c": 14.01}, "sites": [["Y", "2a", 0, 0, 0], ["Y", "4h", 0, 0.1783, 0.5], ["Y", "4i", 0, 0, 0.276], ["Pd", "8l", 0, 0.2652, 0.1673], ["Si", "4j", 0.5, 0, 0.4143], ["Si", "8l", 0, 0.3747, 0.3463]], "relaxed_in": "r²SCAN", "starting_structure": "a guess, made by putting other elements into another crystal's structure, and relaxing or resizing it with learned potentials", "slab": {"atoms": 30, "thickness_A": 15.9, "surface_cell": {"a": 4.18, "b": 8.76, "gamma": 76.2}}}, "values": {"mean_surface_energy_J_per_m2": 1.43, "work_function_eV": [4.01, 2.57], "mean_tensile_surface_stress_averaged_over_directions_N_per_m": 0.5, "outer_atoms_move_out_from_slab_middle_A": [{"Pd": -0.33}, {"Si": -0.32, "Y": -0.01}]}, "ground_state": {"method": "r²SCAN", "program": "dft", "energy_above_hull_meV_per_atom": 0, "magnetic_order": "none"}, "run_times": {"this_property": ["The learned potential PET-OMat, first guess at the structure, which DFT may not use (15 atoms): 9 s on 4 vCPUs (Intel Xeon).", "The learned potential PET-OMat, screening and relaxations of candidate slabs, 4 runs (at most 112 atoms): from 29 s (1 face) to 3.3 min (15 faces) on 16 vCPUs, summing to 5.9 min.", "r²SCAN relaxation in a fixed cell, 3 runs (cell with vacuum): from 30 s (30 atoms, 36 k-points, 5 steps) to 72 s (30 atoms, 45 k-points, 6 steps) on 16 vCPUs (AMD EPYC), summing to 2.5 min.", "r²SCAN single point, 6 runs: from 32 s (15 atoms, 780 k-points) to 66 s (75 atoms, 24 k-points, cell with vacuum) on 16 vCPUs (AMD EPYC), summing to 4.9 min.", "Together these used 3.5 vCPU-hours.", "These runs were for 3 cuts of its faces together."]}}